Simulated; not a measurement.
{"formula": "Ca2Ag2BiSb", "space_group": "Pm", "property": "relaxed structure and formation energy", "method": {"name": "r²SCAN+rVV10", "program": "our DFT code"}, "notes": ["A learned potential took the relaxation's first steps, and DFT finished it. No distortion of lower symmetry was looked for, except any that an order of spins or orbitals brings, so the crystal may be unstable against one.", "The hull is built from a list of measured and predicted phases of these elements, in the same method. Most of those were relaxed by a learned potential and then loosely by DFT, which in a few left the potential's cell as it was.", "In our tests the cohesive energies of 22 transition metals missed by 0.4 eV per atom on average, and a compound carries its elements' errors in proportion.", "Without spin–orbit coupling, which lowers free atoms of Tl, Pb, Bi and Po, the cohesive energy is too high.", "A label such as Ca1 counts that element's sites, in the structure's order.", "Our list of phases has no other structure of this formula, so none was compared."], "caution": "Some of these results are doubtful; see the notes after them.", "structure": {"cell": {"a": 11.813, "b": 4.823, "c": 11.813, "beta": 109.46}, "sites": [["Ca", "1a", 0, 0, 0], ["Ca", "1a", 0.2461, 0, 0.7433], ["Ca", "1a", 0.4956, 0, 0.4958], ["Ca", "1a", 0.7438, 0, 0.2469], ["Ca", "1b", 0.1212, 0.5, 0.3713], ["Ca", "1b", 0.3733, 0.5, 0.1211], ["Ca", "1b", 0.6187, 0.5, 0.8687], ["Ca", "1b", 0.8722, 0.5, 0.6248], ["Ag", "1a", 0.0015, 0, 0.7524], ["Ag", "1a", 0.2491, 0, 0.4944], ["Ag", "1a", 0.4952, 0, 0.2498], ["Ag", "1a", 0.7467, 0, 0.9963], ["Ag", "1b", 0.1273, 0.5, 0.1229], ["Ag", "1b", 0.3659, 0.5, 0.8663], ["Ag", "1b", 0.6173, 0.5, 0.6166], ["Ag", "1b", 0.8667, 0.5, 0.3727], ["Bi", "1a", 0.4951, 0, 0.9955], ["Bi", "1a", 0.7463, 0, 0.7459], ["Bi", "1a", 0.9963, 0, 0.4974], ["Bi", "1b", 0.8723, 0.5, 0.1222], ["Sb", "1a", 0.2475, 0, 0.2468], ["Sb", "1b", 0.1222, 0.5, 0.8729], ["Sb", "1b", 0.3704, 0.5, 0.6196], ["Sb", "1b", 0.62, 0.5, 0.3712]], "relaxed_in": "r²SCAN+rVV10", "before_relaxation": {"source": "a calculated one from the Open Quantum Materials Database", "space_group": "Pm", "cell": {"a": 11.946, "b": 4.879, "c": 11.949, "beta": 109.47}, "sites": [["Ca", "1a", 0, 0, 0], ["Ca", "1a", 0.246, 0, 0.7448], ["Ca", "1a", 0.495, 0, 0.4965], ["Ca", "1a", 0.7427, 0, 0.2482], ["Ca", "1b", 0.1224, 0.5, 0.3724], ["Ca", "1b", 0.3725, 0.5, 0.1231], ["Ca", "1b", 0.6175, 0.5, 0.8692], ["Ca", "1b", 0.8711, 0.5, 0.625], ["Ag", "1a", 0.0007, 0, 0.7523], ["Ag", "1a", 0.2492, 0, 0.4964], ["Ag", "1a", 0.4944, 0, 0.2509], ["Ag", "1a", 0.7464, 0, 0.9973], ["Ag", "1b", 0.1262, 0.5, 0.1232], ["Ag", "1b", 0.3653, 0.5, 0.8682], ["Ag", "1b", 0.6163, 0.5, 0.617], ["Ag", "1b", 0.867, 0.5, 0.3731], ["Bi", "1a", 0.4947, 0, 0.9967], ["Bi", "1a", 0.7457, 0, 0.7467], ["Bi", "1a", 0.9961, 0, 0.4978], ["Bi", "1b", 0.8717, 0.5, 0.1228], ["Sb", "1a", 0.2467, 0, 0.2478], ["Sb", "1b", 0.1215, 0.5, 0.8733], ["Sb", "1b", 0.3701, 0.5, 0.6212], ["Sb", "1b", 0.6196, 0.5, 0.372]]}}, "values": {"formation_energy_eV_per_atom": -0.676, "energy_above_hull_meV_per_atom": 51, "cohesive_energy_eV_per_atom": 3.36, "band_gap_eV": 0.0, "states_at_fermi_level_per_eV_per_atom": 0.003, "unenhanced_sommerfeld_coefficient_mJ_per_K2_per_mol_of_atoms": 0.008, "density_g_per_cm3": 6.56, "volume_Å3_per_atom": 26.44, "magnetic_order": "none", "formation_energy_with_spin_orbit_eV_per_atom": -0.664, "band_gap_with_spin_orbit_eV": 0.0, "states_at_fermi_level_with_spin_orbit_per_eV_per_atom": 0.017, "dimensions_of_bonding": 3, "is_polar": true, "nearest_neighbours_Å": {"Ca–Ag": 2.9, "Ag–Sb": 2.91, "Ag–Bi": 2.96}, "neighbours": {"Ca1 and Ca5": "4 Ag at 2.93 to 3.01 Å, 3 Sb at 3.37 to 3.42 Å and 3 Bi at 3.40 to 3.46 Å", "Ca2 and Ca6": "4 Ag at 2.91 to 2.98 Å, 2 Bi at 3.38 to 3.42 Å and 4 Sb at 3.39 to 3.43 Å", "Ca3": "4 Ag (1 at 2.90, 1 at 2.91 and 2 at 2.92 Å), 5 Sb (1 at 3.39 and 4 at 3.40 Å) and 1 Bi at 3.42 Å", "Ca4 and Ca8": "4 Ag at 2.95 to 2.98 Å, 2 Sb at 3.40 to 3.45 Å and 4 Bi at 3.39 to 3.43 Å", "Ca7": "4 Ag (1 at 2.97 and 3 at 2.98 Å), 1 Sb at 3.39 Å and 5 Bi (4 at 3.41 and 1 at 3.46 Å)", "Ag1, Ag6 and Ag7": "2 Sb at 2.91 to 2.93 Å, 4 Ca at 2.92 to 2.98 Å and 2 Bi at 2.99 Å", "Ag2, Ag3 and Ag5": "4 Ca at 2.90 to 2.96 Å, 3 Sb at 2.91 to 2.94 Å and 1 Bi at 3.00 to 3.01 Å", "Ag4": "4 Bi (3 at 2.96 and 1 at 2.97 Å) and 4 Ca (1 at 2.97 and 3 at 2.98 Å)", "Ag8": "1 Sb at 2.91 Å, 4 Ca (2 at 2.95, 1 at 2.96 and 1 at 3.01 Å) and 3 Bi (2 at 2.97 and 1 at 2.98 Å)", "Bi1, Bi2, Bi3 and Bi4": "4 Ag at 2.96 to 3.01 Å and 6 Ca at 3.38 to 3.46 Å", "Sb1, Sb2, Sb3 and Sb4": "4 Ag at 2.91 to 2.94 Å and 6 Ca at 3.37 to 3.45 Å"}, "lowest_mixture_of_other_formulas": [{"formula": "CaAgBi", "space_group": "P6_3mc", "share_of_atoms": 0.5, "formation_energy_eV_per_atom": -0.65, "structure_is_from": "the Materials Project"}, {"formula": "CaAgSb", "space_group": "P-62m", "share_of_atoms": 0.5, "formation_energy_eV_per_atom": -0.805, "structure_is_by_analogy": true}], "energy_above_that_mixture_meV_per_atom": 51}, "notes_on_the_results": {"notes": ["The values with spin–orbit coupling rest on a further run, with no atom moved. All the others leave it out. In our tests on six compounds, our DFT code and VASP differed by 0.01 eV per atom on average in the coupling's effect on the formation energy. The coupling's change in the states at the Fermi level is only rough, above all near a band's edge, since its tetrahedra aren't corrected for the bands' curvature. The states vary steeply with energy near the Fermi level, so their average can be far from the density at that level itself.", "The states at the Fermi level are averaged over about 0.1 eV. The mesh of k-points doesn't resolve so few, so they and the Sommerfeld coefficient are only rough.", "The formation energy is relative to fcc Ca, fcc Ag, rhombohedral Bi and rhombohedral Sb.", "The CaAgSb in the mixture lies 8 meV per atom below a measured form, which is in space group Pnma (COD 1509165).", "No lower state came from starting with parallel spins.", "Any gap is under 0.05 eV, as the valence and conduction bands touch or nearly do. They are at most 0.01 eV apart.", "With spin–orbit coupling it has no gap, as the valence and conduction bands touch.", "Its bands, in r²SCAN+rVV10, touch or overlap only slightly, and that functional can close a real gap."], "on_the_method": {"known_error": "On compounds with a large volume per atom in our tests, it missed measured formation enthalpies by 0.06 eV per atom and volumes by 1.7% on average. Its competing phases and elements may have used any of our builds. Put on one zero, their energies agreed within 0.13 meV per atom in nine of ten, but about one magnetic run in fifty ended in another state."}}, "run_times": {"relaxation_and_ground_state": ["The learned potential PET-MAD, first guess at the structure, which DFT may not use (24 atoms): 16 s on 4 vCPUs (AMD EPYC).", "Our DFT code, r²SCAN+rVV10 single point, 5 runs (24 atoms): from 16 s (16 k-points, spin-polarised) to 47 s (144 k-points) on 16 vCPUs (AMD EPYC), summing to 2.3 min.", "Our DFT code, r²SCAN+rVV10 relaxation (24 atoms, 72 k-points, 4 steps): 35 s on 16 vCPUs (AMD EPYC).", "Our DFT code, r²SCAN+rVV10 single point with band energies, 2 runs (24 atoms, 72 k-points): 33 s (bands at 6 k-points) and 1.8 min (bands at 142 k-points) on 16 vCPUs (AMD EPYC).", "Our DFT code, r²SCAN+rVV10 single point with density of states (24 atoms, 48 k-points, 384-point k-mesh for the density of states): 1.8 min on 16 vCPUs (AMD EPYC).", "Our DFT code, r²SCAN+rVV10+SOC single point with density of states (24 atoms, 48 k-points, 384-point k-mesh for the density of states): 4.0 min on 16 vCPUs (AMD EPYC).", "Our DFT code, r²SCAN+rVV10+SOC single point with band energies (24 atoms, 48 k-points, bands at 13 k-points): 90 s on 16 vCPUs (AMD EPYC).", "Together these used 3.4 vCPU-hours."]}}